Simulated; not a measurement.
{"formula": "Ca3Tl", "space_group": "Fm-3m", "property": "electron–phonon coupling and superconductivity", "method": {"name": "An attempt at harmonic phonons and their coupling to the electrons by linear response in r²SCAN, without spin–orbit coupling", "program": "dft", "known_error": "In our tests, several metals that have been made had an imaginary phonon in PBEsol, and of the 48 that didn't, three had one in r²SCAN."}, "notes": ["The remaining notes are on the crystal's structure and ground state.", "A real form can lie above another if it is made at high pressure or temperature. DFT can also misrank two forms, as r²SCAN puts rutile above anatase, and hcp Co above bcc."], "structure": {"cell": {"a": 8.05}, "sites": [["Ca", "4a", 0, 0, 0], ["Ca", "8c", 0.25, 0.25, 0.25], ["Tl", "4b", 0.5, 0.5, 0.5]], "relaxed_in": "r²SCAN", "starting_structure": "a calculated one from the Materials Project"}, "values": {"electron_phonon_coupling_lambda": null, "superconducting_temperature_K": null}, "ground_state": {"method": "r²SCAN", "program": "dft", "energy_above_hull_meV_per_atom": 150, "magnetic_order": "none"}, "notes_on_the_results": {"notes": ["No value is given. In r²SCAN it has an imaginary harmonic phonon, of 3.8i meV at q = (1, 0, 0) in the reciprocal axes of the cell that is given. The crystal may distort, or be held by its atoms' own motion, or the functional may be wrong. A mode this small can also come from too few k-points. Over the two modes of that frequency, Ca has 89% of the atoms' mean square displacement and Tl 11%. Of the mean square motion between Ca and its nearest neighbours (Ca and Tl), 3% is along the bonds and the rest across them. Spin–orbit coupling is left out, which may matter with Tl.", "The remaining notes are on the crystal's structure and ground state.", "Another structure of this formula, one from OQMD in space group P6_3cm, lies 136 meV per atom below the crystal."]}, "run_times": {"this_property": ["r²SCAN single point (4 atoms, 4×4×4 k-mesh): 3 s on 4 vCPUs (Intel Xeon).", "r²SCAN relaxation, 2 runs (4 atoms, 4 steps): 7 s (7×7×7 k-mesh) and 13 s (12×12×12 k-mesh) on 4 vCPUs (Intel Xeon).", "r²SCAN DFPT electron–phonon coupling with its ground state, Boltzmann resistivity and Eliashberg equations, stopped early after an imaginary phonon (4 atoms, 432 k-points, 16-point q-mesh): 59 s on 16 vCPUs (Intel Xeon).", "Together these used 17 vCPU-minutes."]}}